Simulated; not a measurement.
{"formula": "Pd3P2S8", "space_group": "P-3m1", "property": "relaxed structure and ground state", "method": {"name": "PBE", "program": "dft", "in_general": "The crystal is relaxed with density functional theory in a plane-wave PAW code, using PBE, a GGA functional, with spin. DFT starts from a learned potential's guess (PET-MAD or PET-OMat) where that lies near the starting structure, and from the starting structure too where the guess goes far. A few collinear magnetic orders are tried wherever a moment survives, and the relaxation keeps the starting symmetry unless such an order lowers it. All this is at 0 K, for perfectly ordered crystals, without zero-point energy, spin–orbit coupling, a Hubbard U or long-range dispersion forces."}, "values": {"volume_Å3_per_atom": 26.71, "density_g_per_cm3": 3.05, "formation_energy_eV_per_atom": -0.345, "band_gap_eV": 1.61, "least_direct_gap_eV": 1.66, "magnetic_order": "none"}, "structure": {"cell": {"a": 7.255, "c": 7.619}, "sites": [["Pd", "3e", 0.5, 0, 0], ["P", "2d", "1/3", "2/3", 0.311], ["S", "2d", "1/3", "2/3", 0.5626], ["S", "6i", 0.1869, 0.8131, 0.1685]], "relaxed_in": "PBE", "starting_structure": "a measured one from the Crystallography Open Database", "before_relaxation": {"space_group": "P-3m1", "cell": {"a": 6.836, "c": 7.239}, "sites": [["Pd", "3e", 0.5, 0, 0], ["P", "2d", "1/3", "2/3", 0.3], ["S", "2d", "1/3", "2/3", 0.58], ["S", "6i", 0.174, 0.826, 0.177]]}}, "measured": ["Measured at an unlisted temperature: a = 6.836 Å and c = 7.239 Å (Bither et al., Journal of Solid State Chemistry 3, 300, 1971; COD 1527147). The relaxed volume is 18.6% larger. In the measured cell, the relaxed fractional coordinates put every atom within 0.17 Å of its measured place."], "notes_on_the_results": {"notes": ["Relaxed Pd₃P₂S₈: space group P-3m1, 13 atoms in the primitive cell, 26.71 Å³ per atom, 3.05 g/cm³", "Neighbours: Pd has 4 S at 2.36 Å [PdS₄ square, angles 85 to 95°]. P has 4 S (1 at 1.92 and 3 at 2.14 Å). S1 has 1 P at 1.92 Å. S2 has 1 P at 2.14 Å and 2 Pd at 2.36 Å. The shortest Pd–Pd distance is 3.63 Å.", "The strongest bonds, judged by their lengths, form layers, and the shortest contact between those is Pd–S at 3.94 Å.", "DFT ends in this structure both from the starting structure and from a learned potential's guess.", "Formation energy: −0.345 eV per atom, from fcc Pd (space group Fm-3m), black P (space group Cmce; measured enthalpies start from red P or else from white P, which lies higher) and orthorhombic S₈ (space group Fddd).", "Magnetism: no moments survive from a start with parallel spins.", "Band gap (PBE): 1.61 eV, indirect, from A to K. The least direct gap is 1.66 eV, at K."]}, "run_times": {"this_calculation": ["PBE single point, 2 runs (13 atoms, 48 k-points, spin-polarised): 6 s each on 4 vCPUs (AMD EPYC).", "PBE relaxation, 3 runs (13 atoms): from 7 s (18 k-points, 6 steps) to 19 s (48 k-points, 9 steps) on 4 vCPUs (AMD EPYC), summing to 37 s.", "PBE relaxation (13 atoms, 5×5×5 k-mesh, 2 steps): 5 s on 16 vCPUs (AMD EPYC).", "PBE single point with band energies, 2 runs (13 atoms, 36 k-points): 6 s (bands at 19 k-points) and 8 s (bands at 40 k-points) on 4 vCPUs (AMD EPYC).", "Together these used 5.5 vCPU-minutes."]}}